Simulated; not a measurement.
{"formula": "LaYInSn", "space_group": "Amm2", "property": "orbital make-up of the electronic states", "method": {"name": "r²SCAN, with Löwdin's projections of the states", "program": "our DFT code", "known_error": "In our tests on 61 crystals, our DFT code and VASP agreed within 0.05 eV on a centre and 1 point on a share nine times in ten, but another choice of orbitals often changes a share by 10 to 60% of itself, and typically moves a centre by 0.1 eV, or by 0.3 for an early metal's d and 0.7 for a metal's p."}, "notes": ["Our DFT code projects the states on free atoms' orbitals, made orthogonal by Löwdin's method, and our own script averages over energy, so counts and shares are approximate.", "A shell's centre is the mean energy of the middle 80% of its filled states, over all its element's atoms, and its marks are the means around their 10% and 90% points. Its count includes its share of the bonds, so a formally empty shell has one too.", "Energies are from the Fermi level, and states are counted down to −12 eV, or −17 for La 5d, Y 4d, In 5s, In 5p, Sn 5s and Sn 5p. A shell may have gaps between its marks, so its centre is a mean and needn't be a level. Weight in a distant band can pull a mark far out, and the centre too.", "Densities of states are of both spins, and are converged to about 5%, except beside narrow peaks and in dips. Those at the Fermi level are averaged over about 0.1 eV, so beside a steep edge they take in its tail.", "The rest of the states lies in shells that aren't named, such as most elements' outer s, or in no orbital, as between the atoms. Most metals' empty p shells aren't projected on, so their neighbours' counts and shares take in part of that weight.", "The d shells of La and Y are wide enough to take in part of the neighbours' states, so their weight in the filled states and at the Fermi level can be too high.", "The f shell of La is empty in the free atom, so its count is mixed in from other states, and its weight in the filled states and at the Fermi level depends much on the projection.", "These states are calculated without spin–orbit coupling, which would split In 5p and Sn 5p."], "caution": "The crystal's structure or ground state is in some doubt; see the notes after the results.", "values": {"filled_shells": {"La 5d": {"electrons_per_atom": 2.2, "centre_eV": -1.63, "lower_mark_eV": -5.5, "upper_mark_eV": -0.2}, "La 4f": {"electrons_per_atom": 0.1, "centre_eV": -1.33, "lower_mark_eV": -3.9, "upper_mark_eV": -0.2}, "Y 4d": {"electrons_per_atom": 1.8, "centre_eV": -1.57, "lower_mark_eV": -5.6, "upper_mark_eV": -0.2}, "In 5s": {"electrons_per_atom": 1.1, "centre_eV": -5.46, "lower_mark_eV": -8.2, "upper_mark_eV": -2.9}, "In 5p": {"electrons_per_atom": 2.2, "centre_eV": -1.8, "lower_mark_eV": -5.6, "upper_mark_eV": -0.5}, "Sn 5s": {"electrons_per_atom": 1.3, "centre_eV": -7.45, "lower_mark_eV": -8.5, "upper_mark_eV": -4.4}, "Sn 5p": {"electrons_per_atom": 3.0, "centre_eV": -2.16, "lower_mark_eV": -4.7, "upper_mark_eV": -1.1}}, "states_at_the_fermi_level_per_eV_per_atom": 0.62, "mean_states_per_eV_per_atom_in_ranges_from_the_fermi_level": {"−1.5 to 0 eV": 0.75, "−0.3 to 0 eV": 0.62, "0 to 0.3 eV": 0.66, "0 to 1.5 eV": 0.65}, "shares_at_the_fermi_level_percent": {"Y 4d": 37, "La 5d": 36, "In 5p": 12, "Sn 5p": 6, "La 4f": 2, "In 5s": 1, "the rest": 5}, "states_at_the_fermi_level_per_eV_per_atom_of_its_element": {"La 5d": 0.9, "La 4f": 0.057, "Y 4d": 0.91, "In 5s": 0.014, "In 5p": 0.3, "Sn 5s": 0.007, "Sn 5p": 0.15}}, "structure": {"cell": {"a": 4.411, "b": 4.682, "c": 11.765}, "sites": [["La", "2a", 0, 0, 0], ["Y", "2b", 0.5, 0, 0.275], ["In", "2b", 0.5, 0, 0.5576], ["Sn", "2a", 0, 0, 0.7234]], "relaxed_in": "r²SCAN", "starting_structure": "a calculated one from the Alexandria database"}, "ground_state": {"method": "r²SCAN", "program": "our DFT code", "energy_above_hull_meV_per_atom": 64, "magnetic_order": "ferromagnetic", "kind_of_order_is_decided_in_this_method": false}, "notes_on_the_results": {"notes": ["Within 1.5 eV of the Fermi level the density of states, per eV and atom and averaged over about 0.1 eV, is highest (1.10) at the lower end of that range. Within 1.5 eV of the Fermi level it is lowest (0.52) at +0.80 eV.", "The remaining notes are on the crystal's structure and ground state.", "The magnetic order is undecided, since a rougher run with opposed spins, which are slight within the atomic spheres, ended near or below parallel spins and wasn't followed up. DFT often gives a metal weak moments that the real one lacks, so this one's may not be real."]}, "run_times": {"this_property": ["Our DFT code, r²SCAN single point with density of states (4 atoms, 8×8×8 k-mesh, 15×15×15 k-mesh for the density of states, spin-polarised): 89 s on 16 vCPUs (AMD EPYC)."]}}